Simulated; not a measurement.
{"formula": "Y4BCl5", "space_group": "C2/m", "property": "plasma frequency and Fermi velocity", "method": {"name": "r²SCAN+rVV10", "program": "The DFT code and BoltzTraP2 26.3.1", "known_error": "In our tests on 28 metals, its plasma frequencies missed the measured ones by 13% in the median and were mostly too high, most of all in the magnets Fe and FeSn, at 1.7 and 2.6 times the measured."}, "notes": ["BoltzTraP2 interpolated the bands from 1897 irreducible k-points. The sums over the Fermi surface are at 300 K, without spin–orbit coupling. The plasma frequency is Drude's, unscreened. All electrons are taken to have one mean free path λ, which isn't calculated. Correlations that make electrons heavier are left out."], "values": {"plasma_frequency_eV": 2.34, "rms_fermi_velocity_1e5_m_per_s": 3.81, "resistivity_times_mean_free_path_1e-16_ohm_m2": 36.6, "lowest_plasma_frequency_eV": 0.97, "highest_plasma_frequency_eV": 3.7, "resistivity_times_mean_free_path_along_best_axis_1e-16_ohm_m2": 15.1, "resistivity_times_mean_free_path_along_worst_axis_1e-16_ohm_m2": 188}, "structure": {"cell": {"a": 16.946, "b": 3.802, "c": 7.719, "beta": 104.39}, "sites": [["Y", "4i", 0.1505, 0, 0.0861], ["Y", "4i", 0.5007, 0, 0.221], ["B", "2a", 0, 0, 0], ["Cl", "2c", 0, 0, 0.5], ["Cl", "4i", 0.3284, 0, 0.1618], ["Cl", "4i", 0.3305, 0, 0.6555]], "relaxed_in": "r²SCAN+rVV10", "starting_structure": "a calculated one from the Open Quantum Materials Database"}, "ground_state": {"method": "r²SCAN+rVV10", "program": "dft", "energy_above_hull_meV_per_atom": 10, "magnetic_order": "none"}, "notes_on_the_results": {"notes": ["The plasma frequency is 3.70 eV along b, 1.33 at 9° from [10−1] and 0.97 at 31° from the normal to the ab plane, with a root mean square of 2.34. On their own k-mesh, these sums have 0.35 states per eV and atom at the Fermi level.", "The resistivity times λ is 15.1 × 10⁻¹⁶ Ω m² along b, 94.7 along [10−1] and 188 at 22° from the normal to the ab plane, with a harmonic mean of 36.6."]}, "run_times": {"this_property": ["r²SCAN+rVV10 single point with band energies, 7 runs (10 atoms, 200 k-points): from 13 s (bands at 320 k-points) to 45 s (bands at 1,897 k-points) on 16 vCPUs (Intel Xeon), summing to 3.0 min.", "BoltzTraP2, band interpolation and Boltzmann transport, 4 runs (10 atoms, 2 bands): from 2 s (86 irreducible k-points) to 13 s (1,897 irreducible k-points) on 4 vCPUs (Intel Xeon), summing to 22 s.", "Together these used 50 vCPU-minutes."]}}